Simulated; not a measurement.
{"formula": "AgBO2", "space_group": "I-42d", "property": "dielectric response", "method": {"name": "r²SCAN perturbation theory, at 0 K", "program": "dft", "known_error": "In our tests against measurements, in r²SCAN, electronic permittivities under 5, in transition metals' compounds, were typically 10% off (4 crystals), and static ones under 20 were 4% off (85, mostly measured at room temperature)."}, "notes": ["The indices and the reflectance, at normal incidence, hold well below the gap and above the vibrations, and the polarisability is by Clausius and Mossotti's relation. A single permittivity is a mean over directions, and the single index and the reflectance follow from the mean electronic permittivity. The principal indices are listed lowest first, and the birefringence is their spread.", "Tensors have x along a and y in the plane of a and b, and a Born tensor is that of the atom at its site's listed position, with a row for each direction of the field.", "The listed frequencies are harmonic, at Γ and transverse, with each degenerate set given once. Stability away from Γ wasn't calculated.", "The static permittivity is for a cell that keeps its shape, so it leaves out any part from a piezoelectric strain.", "The remaining notes are on the crystal's structure and ground state.", "r²SCAN puts Cu's and Ag's filled d levels too high, so such a compound's gap is typically 0.8 to 1.5 eV too narrow, and can close."], "caution": "The crystal's structure or ground state is in some doubt; see the notes after the results.", "structure": {"cell": {"a": 4.671, "c": 6.761}, "sites": [["Ag", "4a", 0, 0, 0], ["B", "4b", 0, 0, 0.5], ["O", "8d", 0.4108, 0.25, 0.125]], "relaxed_in": "r²SCAN", "starting_structure": "a guess, made by putting other elements into a known structure and scaling its cell"}, "values": {"static_permittivity": 11.8, "electronic_permittivity": 4.31, "ionic_permittivity": 7.5, "refractive_index": 2.08, "principal_refractive_indices": [2.075, 2.077, 2.077], "birefringence": 0.002, "reflectance_below_the_gap": 0.122, "electronic_polarisability_Å3_per_formula_unit": 4.62, "static_permittivity_tensor": [[11.4, 0, 0], [0, 11.4, 0], [0, 0, 12.7]], "electronic_permittivity_tensor": [[4.31, 0, 0], [0, 4.31, 0], [0, 0, 4.3]], "born_charges_e": [{"site": "Ag", "mean": 1.4, "tensor": [[1.44, -0.01, 0], [0.01, 1.44, 0], [0, 0, 1.33]]}, {"site": "B", "mean": 2.9, "tensor": [[2.94, 0.16, 0], [-0.16, 2.94, 0], [0, 0, 2.82]]}, {"site": "O", "mean": -2.15, "tensor": [[-1.73, 0, 0], [0, -2.65, 0.65], [0, 0.66, -2.07]]}], "infrared_active_frequencies_cm-1": [108, 158, 197, 262, 570, 641, 731, 738, 843], "permittivity_that_each_adds": [0.03, 1.43, 2.18, 0.0, 0.78, 1.53, 0.58, 0.53, 0.44], "other_optical_frequencies_cm-1": [120, 428, 444, 538, 835, 965], "highest_polar_longitudinal_frequency_cm-1": 999}, "ground_state": {"method": "r²SCAN", "program": "dft", "energy_above_hull_meV_per_atom": 133, "magnetic_order": "none"}, "notes_on_the_results": {"notes": ["Of the 7.50 that the ions add to the mean permittivity, 2.18 comes from the vibration at 197 cm⁻¹ (kinetic energy 57% O, 28% Ag and 15% B), 1.53 from that at 641 cm⁻¹ (60% B and 40% O) and 1.43 from that at 158 cm⁻¹ (56% O, 28% Ag and 15% B). The polar vibrations' mean frequency, weighted by what each adds and taken over inverse squares, is 248 cm⁻¹.", "The lowest optical vibration's kinetic energy is 88% Ag and 12% O, and the highest one's 100% O.", "The remaining notes are on the crystal's structure and ground state.", "The crystal's relaxation moved far from the starting structure.", "Another structure of this formula, one from the Materials Project in space group Pbcn, lies 133 meV per atom below the crystal."]}, "run_times": {"this_property": ["r²SCAN DFPT Γ-point phonons, permittivity and Born charges with their ground state (8 atoms, 200 k-points, further k-points of its own for the field's response): 23 s on 16 vCPUs (AMD EPYC)."]}}